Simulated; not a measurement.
{"title": "I₂ breaking the Si–Si back bond of (*Si)₂(*SiH)SiI, on Si(100)-(2×1), with one H on each dimer atom", "sort": "cleavage of a back bond", "process": "chemical etching, by neutral molecules or atoms in a vacuum, with no ions, light or solvent", "equation": "(*Si)₂(*SiH)SiI + I₂(g) → (*Si)(*SiH)SiI₂ + *SiI", "notation": "A star marks an atom that is bound to the rest of the solid, a dot a dangling bond, and (g) one molecule or atom in the gas.", "surface": "Si(100)-(2×1), with one H on each dimer atom. On the reacting Si atom, I took the place of H.", "molecules": ["I₂, iodine"], "series": [{"series": "A molecule breaks one of a surface atom's bonds (the proton's relay: none; the surface: Si(100)-(2×1), with one H on each dimer atom; the site: 1; the bond: to *Si (a back bond); the atom's end groups: I; the atom's bonds to the solid: 3)", "what_changes": "the etchant", "here": "I₂"}, {"series": "A molecule breaks one of a surface atom's bonds (the etchant: I₂; the proton's relay: none; the surface: Si(100)-(2×1), with one H on each dimer atom; the site: 1; the atom's end groups: I; the atom's bonds to the solid: 3; the kind of bond: one to the solid)", "what_changes": "the bond", "here": "to *Si (a back bond)"}, {"series": "A molecule breaks one of a surface atom's bonds (the etchant: I₂; the proton's relay: none; the atom's end groups: I; the atom's bonds to the solid: 3; the kind of bond: one to the solid)", "what_changes": "the surface and its site, and where an atom has unlike bonds the one that breaks", "here": "Si(100)-(2×1), with one H on each dimer atom; site 1; (*Si)₂(*SiH)SiI; bond to *Si (a back bond)"}, {"series": "A molecule breaks one of a surface atom's bonds (the etchant: I₂; the proton's relay: none; the surface: Si(100)-(2×1), with one H on each dimer atom; the site: 1; the atom's end groups at first: I; the kind of bond: one to the solid; the earlier steps' gas: HI)", "what_changes": "the number of earlier steps on that atom, and where an atom has unlike bonds the one that breaks", "here": "0, (*Si)₂(*SiH)SiI, bond to *Si (a back bond)"}, {"series": "A molecule breaks one of a surface atom's bonds (the etchant: X₂; the proton's relay: none; the surface: Si(100)-(2×1), with one H on each dimer atom; the site: 1; the bond: to *Si (a back bond); the atom's end groups: X; the atom's bonds to the solid: 3)", "what_changes": "the halogen X", "here": "I"}], "method": {"slab": "The slab was cut from the bulk crystal, with 7 atomic layers and an H-capped back. The lowest 2 layers and their H are held. For this record DFT relaxed all but the 32 held atoms of the slab's 80 (Si₅₆H₂₃I), in a periodic cell of 10.87 by 10.87 Å at 90° (1.18 nm²) that is 27.5 Å high. The cell's sides and the held atoms' places were set beforehand, with our DFT code, another plane-wave PAW code.", "dft": "Plane-wave PAW DFT in VASP 6.6.1, with a cutoff of 500 eV, a 2×2 mesh of k-points shifted from Γ by 0.5 and 0.5 of a step, Gaussian smearing of 0.01 eV and a dipole correction. Each gas is one molecule in a box, at the same cutoff. The PAW datasets are VASP's H_GW, I and Si, whose projectors are applied in real space on slabs. Structures were converged on r²SCAN+rVV10's own forces, to 0.03 eV/Å unless a doubt says otherwise, by our optimiser, in which a learned potential only chooses the next point. Each energy is then a single point from a fresh start, with its total moment held at a whole number. Where a closed shell on a slab had orbitals that polarise easily, or a narrow gap, a start with opposed moments was tried too, and a triplet if that won, if the gap was narrow or, in r²SCAN+rVV10, if one atom had filled and empty levels close together. A molecule with a small gap was tried at other total moments. Other methods began from r²SCAN+rVV10's moments, and on a slab kept an open shell's total. The lowest state is given, and that search can miss a lower one. The values in HSE06-D3(BJ), rev-vdW-DF2 and RPBE are such single points on r²SCAN+rVV10's structures, and not those methods' own minima or saddles. RPBE has no dispersion term, so can put a state that dispersion binds, as it does a large adsorbed molecule, far too high. Short launches in RPBE start each run, seed its spins, and print the charges of r²SCAN+rVV10's orbitals, which they then hold still. Their energies and forces, of which VASP can warn, aren't used. HSE06's exact exchange is on VASP's coarser grid (PRECFOCK = Fast), which by an estimate puts about 1% of such cases off by 0.02 to 0.05 eV, or over 10% of a small value.", "search": "Paths were searched with the potential PET-MAD (PET-MAD-S 1.6, learned from r²SCAN without spin), with D3(BJ) added. From 2 choices of reacting atoms it relaxed 98 poses with the bonds half made, tried to climb from 4 of them to saddles, and drove the bonds from 10 other starts, and found 9 paths, repeats included. 2 of the lowest paths were then tried in DFT. The record gives one that runs downhill from the gas if there is one, and otherwise the lowest, preferring those without side reactions. Each saddle has a negative curvature in DFT, and was followed down on both sides. A lower path, or another reaction altogether, may exist. Any barrier between the gas and the path's start wasn't searched for in DFT. Beside those counts, a second search from 24 new starts, with another learned potential, offered DFT two further paths. The path that is given came from it. Paths that begin after some other reaction were refused. That was so for 5 of the first search's tries, so another reaction may come first. The lowest product was also sought by a second search, from new starts.", "clusters": "A value “on a cluster” is the slab's in HSE06-D3(BJ), plus the named method's less HSE06-D3(BJ)'s on H15I3Si9, which is cut from each structure around the reacting atoms, with H on its 12 cut bonds. A gas is its own cluster. Those runs are PySCF's, all-electron and scalar-relativistic (X2C), with density fitting and no counterpoise correction. The functionals are in x2c-TZVPPall with added diffuse functions, and the VV10 and rVV10 terms are evaluated on densities that were converged without them. Whatever the cluster leaves out, such as most of a molecule's binding by dispersion, stays the hybrid's. As a test of the cut, the change from r²SCAN+rVV10 to HSE06-D3(BJ) in the barrier differs by 0.05 eV between cluster and slab, or 3% of that value. In six steps of deposition, ωB97M-V's values on a cluster lay a mean 0.07 eV (6%) from its values on the whole slab in our DFT code, mostly binding more, and 0.19 eV (25%) for one adsorption.", "zero_point_terms": "They are harmonic, from the vibrations of 12 atoms at and around the reacting bonds, with all the others held. DFT's are from central differences of 0.03 Å, which soften the turning of an X–H, so that a free H₂'s or HF's reads up to about 200i cm⁻¹. "}, "known_errors": ["Where 17 saddles from the same search were set against experiments, mostly for small molecules on silicon and metals, r²SCAN+rVV10's energy from the gas was off by 0.38 eV on average (70% of their mean size), and too low in 16. Against seven measured activation energies of eliminations from silanes, halodisilanes and germanes in the gas, r²SCAN+rVV10 with zero-point terms was off by 0.18 eV on average (8%), and missed our mark on the changes between like reactions (0.28 eV off, or about 100% of their mean size). On those molecules ωB97M-V (7%) and CCSD(T) (5%) met our marks. The highest step of one atom's removal didn't predict the measured activation energies of eight whole etches of Si and SiO₂, and missed our mark. Three of those, all by halogens or their atoms, had a stage for which no path to a stable product was found, and the other five were off by 0.8 eV on average (about 80%). These checks, and any counts of repeated searches, are from calculations in our DFT code, another code. The quickest 26 of 28 steps that were searched afresh in both codes had the same sort of outcome, though in one a search found only a part of the path. Their r²SCAN+rVV10 barriers and other energies differed by a mean 0.018 eV (under 2%), and by at most 0.05 eV but for two reaction energies (0.13 and 0.28 eV), whose searches probably found different products. The other 2 weren't compared.", "In a random 44 steps with a whole barrier, a harder search from another seed moved that by a mean 0.04 eV (3%), and lowered no highest saddle by over 0.05 eV, but in two it found only a barrier 0.3 or 0.5 eV (5 or 48%) higher. Of eight with a partial or stray path, it lowered one by 1.05 eV (75% of those barriers' mean). Of 11 with no barrier, it gave a saddle in one. ", "Energies are electronic ones, extrapolated to no smearing, with no zero-point, thermal or entropy terms and no spin–orbit coupling. They hold for this slab and coverage, and the slab's size wasn't varied for this case."], "doubts": ["In this step both of the molecule's halves form new bonds. A step in which one atom is taken and the rest escapes as a radical wasn't searched, and may be easier.", "This is the flat monohydride, whereas a wafer that was last cleaned in HF is rougher and richer in H.", "Some of these results are doubtful; see the notes after them."], "reacting_bonds": {"mechanism_searched": "The reacting Si atom gains I, and the Si atom from which it parts gains I.", "site_and_mechanism": "directly", "bonds_to_form": ["Si49–I81", "Si48–I82"], "bonds_to_break": ["I81–I82", "Si49–Si48"]}, "outcome": "Three saddles were found on the path.", "values": [{"quantity": "barrier", "definition": "The energy of saddle 2 less that of the path's start. It's the path's largest rise from a minimum to a later saddle.", "eV": {"r²SCAN+rVV10": 1.54, "HSE06-D3(BJ)": 1.6, "rev-vdW-DF2": 1.46, "RPBE": 1.75, "ωB97M-V on a cluster": 1.68}, "agreement": "The slab's 3 methods with dispersion span 0.14 eV, or 9% of r²SCAN+rVV10's value.", "zero_point_term_to_add_eV": {"r²SCAN+rVV10": 0.01}}, {"quantity": "saddle's energy from the gas", "definition": "The energy of saddle 2 less that of the reactants apart. It's negative where the saddle lies below the gas's level.", "eV": {"r²SCAN+rVV10": 1.13, "HSE06-D3(BJ)": 1.01, "rev-vdW-DF2": 0.99, "RPBE": 1.92, "ωB97M-V on a cluster": 1.23}, "agreement": "The slab's 3 methods with dispersion agree on the sign, and span 0.14 eV, or 12% of r²SCAN+rVV10's value. RPBE, without dispersion, has the same sign as r²SCAN+rVV10.", "zero_point_term_to_add_eV": {"r²SCAN+rVV10": 0.0}}, {"quantity": "reverse barrier", "definition": "The energy of saddle 2 less that of the path's end. It's the largest such rise on the way back from the path's end.", "eV": {"r²SCAN+rVV10": 0.57, "HSE06-D3(BJ)": 0.76, "rev-vdW-DF2": 0.64, "RPBE": 0.28, "ωB97M-V on a cluster": 0.95}, "agreement": "The slab's 3 methods with dispersion span 0.19 eV, or 33% of r²SCAN+rVV10's value.", "zero_point_term_to_add_eV": {"r²SCAN+rVV10": 0.0}}, {"quantity": "largest rise", "definition": "Each method's own largest rise from one state to a later one, between the reactants and the products, among the states that it calculated. In r²SCAN+rVV10 it's from the path's start to saddle 2.", "eV": {"r²SCAN+rVV10": 1.54, "HSE06-D3(BJ)": 1.6, "rev-vdW-DF2": 1.46, "RPBE": 1.92, "ωB97M-V on a cluster": 1.68}, "agreement": "The slab's 3 methods with dispersion span 0.14 eV, or 9% of r²SCAN+rVV10's value.", "zero_point_term_to_add_eV": {"r²SCAN+rVV10": 0.01}}, {"quantity": "adsorption energy", "definition": "The energy of the path's start less that of the reactants apart. It's negative where the gas binds, before it reacts. Only places near the reacting sites were searched.", "eV": {"r²SCAN+rVV10": -0.4, "HSE06-D3(BJ)": -0.59, "rev-vdW-DF2": -0.46, "RPBE": 0.18, "ωB97M-V on a cluster": -0.45}, "agreement": "The slab's 3 methods with dispersion agree on the sign, and span 0.19 eV, or 47% of r²SCAN+rVV10's value. RPBE, without dispersion, has the opposite sign to r²SCAN+rVV10.", "zero_point_term_to_add_eV": {"r²SCAN+rVV10": -0.01}}, {"quantity": "reaction energy", "definition": "The energy of the path's end less that of the reactants apart. It's negative where the step releases energy. The product is the minimum in which this path ends, and may not be the lowest.", "eV": {"r²SCAN+rVV10": 0.56, "HSE06-D3(BJ)": 0.25, "rev-vdW-DF2": 0.36, "RPBE": 1.64, "ωB97M-V on a cluster": 0.29}, "agreement": "The slab's 3 methods with dispersion agree on the sign, and span 0.31 eV, or 55% of r²SCAN+rVV10's value. RPBE, without dispersion, has the same sign as r²SCAN+rVV10.", "zero_point_term_to_add_eV": {"r²SCAN+rVV10": 0.0}}], "rate_constants": {"about": "log₁₀ of rates in s⁻¹ over one saddle at one site, by harmonic transition-state theory. Each takes its method's energies, and r²SCAN+rVV10's quantum vibrations of the atoms that the zero-point terms cover, with those under 50 cm⁻¹ raised to that. The spread is that of the methods with dispersion. It isn't the whole error, since tunnelling, other paths, anharmonic motion and the other atoms' entropy are left out. None is given where a barrier is too low for the theory, or from a molecule that the method binds by under 3kT. They haven't been checked against measurements, and aren't rates of growth or etching.", "tables": [{"of": "From the gas over saddle 2. It's for a free site and an ideal gas at 1 Torr, and holds while adsorbed molecules mostly desorb again. None is given where they would mostly fill the site.", "rates": [{"celsius": 25, "log10_per_second": {"r²SCAN+rVV10": -18.4, "HSE06-D3(BJ)": -16.3, "rev-vdW-DF2": -16.0, "RPBE": -31.7, "ωB97M-V on a cluster": -20.1}, "spread_in_decades": 4.1}, {"celsius": 250, "log10_per_second": {"r²SCAN+rVV10": -9.8, "HSE06-D3(BJ)": -8.6, "rev-vdW-DF2": -8.4, "RPBE": -17.4, "ωB97M-V on a cluster": -10.8}, "spread_in_decades": 2.4}, {"celsius": 600, "log10_per_second": {"r²SCAN+rVV10": -5.1, "HSE06-D3(BJ)": -4.4, "rev-vdW-DF2": -4.3, "RPBE": -9.6, "ωB97M-V on a cluster": -5.7}, "spread_in_decades": 1.4}]}, {"of": "From the path's start over saddle 2. The molecule can desorb instead, so this doesn't rank gases by how readily they react.", "rates": [{"celsius": 25, "log10_per_second": {"r²SCAN+rVV10": -14.0, "HSE06-D3(BJ)": -15.0, "rev-vdW-DF2": -12.6, "RPBE": null, "ωB97M-V on a cluster": -16.4}, "spread_in_decades": 3.8}, {"celsius": 250, "log10_per_second": {"r²SCAN+rVV10": -2.7, "HSE06-D3(BJ)": -3.3, "rev-vdW-DF2": -1.9, "RPBE": null, "ωB97M-V on a cluster": -4.1}, "spread_in_decades": 2.2}, {"celsius": 600, "log10_per_second": {"r²SCAN+rVV10": 3.3, "HSE06-D3(BJ)": 2.9, "rev-vdW-DF2": 3.7, "RPBE": null, "ωB97M-V on a cluster": 2.4}, "spread_in_decades": 1.3}]}, {"of": "Backwards from the path's end over saddle 2.", "rates": [{"celsius": 25, "log10_per_second": {"r²SCAN+rVV10": 2.5, "HSE06-D3(BJ)": -0.7, "rev-vdW-DF2": 1.4, "RPBE": 7.4, "ωB97M-V on a cluster": -3.8}, "spread_in_decades": 6.3}, {"celsius": 250, "log10_per_second": {"r²SCAN+rVV10": 6.7, "HSE06-D3(BJ)": 4.9, "rev-vdW-DF2": 6.1, "RPBE": 9.5, "ωB97M-V on a cluster": 3.1}, "spread_in_decades": 3.6}, {"celsius": 600, "log10_per_second": {"r²SCAN+rVV10": 8.9, "HSE06-D3(BJ)": 7.8, "rev-vdW-DF2": 8.5, "RPBE": 10.6, "ωB97M-V on a cluster": 6.7}, "spread_in_decades": 2.2}]}]}, "notes": ["A separate search over sites and conformers found no product of this equation alone that lies more than 0.05 eV below this path's."], "states": {"about": "All of these are r²SCAN+rVV10's, unless a key names another method. An atom's number is its place in the cell, and a bonded neighbour is any atom within about 1.3 times the sum of the covalent radii, which at a saddle can be a mere contact. Energies count from the surface before the step, with any arriving gas far away. An imaginary wavenumber is from DFT's curvature along a direction that the optimiser's model gave, so its size is roughly a lower limit. Stiff vibrations are the harmonic ones above 1300 cm⁻¹, of the atoms around the reacting bonds alone. A slab's gap and edges are those of the whole thin slab at its k-points, surface states and underside included, so they aren't the material's own. Those points omit Γ, so they can overstate even the slab's gap, and serve only to compare states. Where a molecule has no bound empty level, its LUMO is a state of its box. The dipole is the whole cell's, and is positive where its positive end is on top. Bader's charges are left out where their basins were doubtful, and on a slab with covalent bonds between like atoms, where their signs can mislead. Hirshfeld's are on another scale, and are usually several times smaller. ", "in_order": [{"state": "the surface before the step", "is": "a minimum", "lengths_Å": {"Si49–Si48": 2.35}, "stiff_vibrations_per_cm": [2164, 2166], "bonded_neighbours_Å": {"Si48": "Si36 2.35, Si49 2.35, Si56 2.36, Si33 2.37", "Si49": "Si48 2.35, Si41 2.35, Si52 2.41, I80 2.48"}, "hirshfeld_charges_e": {"Si48": -0.01, "Si49": 0.05}, "gap_eV": {"r²SCAN+rVV10": 1.68, "HSE06-D3(BJ)": 2.11}, "band_edges_from_the_vacuum_eV": {"r²SCAN+rVV10": {"highest_filled": -5.44, "lowest_empty": -3.76}, "HSE06-D3(BJ)": {"highest_filled": -5.7, "lowest_empty": -3.59}}, "dipole_e_Å": -0.08}, {"state": "the arriving gas", "is": "a molecule of I₂", "lengths_Å": {"I81–I82": 2.67}, "bonded_neighbours_Å": {"I81": "I82 2.67", "I82": "I81 2.67"}, "hirshfeld_charges_e": {"I81": 0.0, "I82": 0.0}, "homo_lumo_gap_eV": {"r²SCAN+rVV10": 2.16, "HSE06-D3(BJ)": 2.98}}, {"state": "the path's start", "is": "a minimum", "energy_eV": -0.4, "lengths_Å": {"Si49–I81": 5.59, "Si48–I82": 5.03, "I81–I82": 2.71, "Si49–Si48": 2.35}, "stiff_vibrations_per_cm": [1967, 2180], "bonded_neighbours_Å": {"Si48": "Si49 2.35, Si36 2.35, Si56 2.35, Si33 2.38", "Si49": "Si48 2.35, Si41 2.35, Si52 2.41, I80 2.48", "I81": "I82 2.71", "I82": "I81 2.71"}, "hirshfeld_charges_e": {"Si48": -0.01, "Si49": 0.05, "I81": -0.01, "I82": 0.07}, "gap_eV": {"r²SCAN+rVV10": 1.36, "HSE06-D3(BJ)": 1.89}, "dipole_e_Å": -0.21}, {"state": "saddle 1", "is": "a saddle", "energy_eV": 0.54, "lengths_Å": {"Si49–I81": 4.87, "Si48–I82": 2.8, "I81–I82": 2.99, "Si49–Si48": 3.14}, "angles_deg": {"I82–I81–Si49": 27, "Si48–Si49–I81": 89, "I81–I82–Si48": 167, "Si49–Si48–I82": 51}, "stiff_vibrations_per_cm": [2176, 2184], "bonded_neighbours_Å": {"Si48": "Si56 2.35, Si33 2.37, Si36 2.37, I82 2.80", "Si49": "Si41 2.38, Si52 2.40, I80 2.51, I82 2.58", "I81": "I82 2.99", "I82": "Si49 2.58, Si48 2.80, I81 2.99"}, "hirshfeld_charges_e": {"Si48": 0.0, "Si49": 0.09, "I81": -0.24, "I82": 0.19}, "gap_eV": {"r²SCAN+rVV10": 1.46, "HSE06-D3(BJ)": 1.8}, "dipole_e_Å": -0.62}, {"state": "intermediate 1", "is": "a minimum", "energy_eV": 0.53, "lengths_Å": {"Si49–I81": 4.57, "Si48–I82": 2.75, "I81–I82": 3.04, "Si49–Si48": 3.32}, "other_bonds_since_the_reactants": "Si49–I82 formed"}, {"state": "saddle 2", "is": "a saddle", "energy_eV": 1.13, "lengths_Å": {"Si49–I81": 4.29, "Si48–I82": 2.68, "I81–I82": 3.39, "Si49–Si48": 3.59}, "angles_deg": {"I82–I81–Si49": 36, "Si48–Si49–I81": 83, "I81–I82–Si48": 118, "Si49–Si48–I82": 45}, "stiff_vibrations_per_cm": [2173, 2189], "bonded_neighbours_Å": {"Si48": "Si33 2.34, Si56 2.35, Si36 2.36, I82 2.68", "Si49": "Si52 2.38, Si41 2.39, I80 2.45, I82 2.54", "I81": "none", "I82": "Si49 2.54, Si48 2.68"}, "hirshfeld_charges_e": {"Si48": 0.04, "Si49": 0.11, "I81": -0.42, "I82": 0.2}, "gap_eV": {"r²SCAN+rVV10": 0.63, "HSE06-D3(BJ)": 0.96}, "dipole_e_Å": -1.01}, {"state": "intermediate 2", "is": "a minimum", "energy_eV": 0.63, "lengths_Å": {"Si49–I81": 3.52, "Si48–I82": 2.65, "I81–I82": 3.82, "Si49–Si48": 3.69}, "other_bonds_since_the_reactants": "Si49–I82 formed"}, {"state": "saddle 3", "is": "a saddle", "energy_eV": 0.65, "lengths_Å": {"Si49–I81": 3.12, "Si48–I82": 2.65, "I81–I82": 3.72, "Si49–Si48": 3.64}, "angles_deg": {"I82–I81–Si49": 45, "Si48–Si49–I81": 78, "I81–I82–Si48": 83, "Si49–Si48–I82": 47}, "stiff_vibrations_per_cm": [2198, 2211], "bonded_neighbours_Å": {"Si48": "Si56 2.35, Si33 2.36, Si36 2.39, I82 2.65", "Si49": "Si52 2.38, Si41 2.47, I80 2.46, I82 2.65, I81 3.12", "I81": "Si49 3.12", "I82": "Si48 2.65, Si49 2.65"}, "hirshfeld_charges_e": {"Si48": 0.07, "Si49": 0.11, "I81": -0.22, "I82": 0.17}, "gap_eV": {"r²SCAN+rVV10": 1.23, "HSE06-D3(BJ)": 1.71}, "dipole_e_Å": -0.41}, {"state": "the path's end", "is": "a minimum", "energy_eV": 0.56, "lengths_Å": {"Si49–I81": 2.58, "Si48–I82": 2.57, "I81–I82": 3.63, "Si49–Si48": 3.89}, "stiff_vibrations_per_cm": [2166, 2189], "bonded_neighbours_Å": {"Si48": "Si56 2.35, Si33 2.35, Si36 2.41, I82 2.57", "Si49": "Si52 2.34, Si41 2.62, I80 2.49, I81 2.58", "I81": "Si49 2.58", "I82": "Si48 2.57"}, "hirshfeld_charges_e": {"Si48": 0.06, "Si49": 0.11, "I81": -0.03, "I82": 0.06}, "gap_eV": {"r²SCAN+rVV10": 1.49, "HSE06-D3(BJ)": 1.92}, "dipole_e_Å": -0.18}]}, "structures": {"about": "Positions in Å of the reacting groups and the atoms that hold them, with the vacuum along +z. The minima and saddles are r²SCAN+rVV10's. The slab is periodic in its plane, so two bonded atoms may be printed a cell apart.", "the path's start": "Si33 -0.01 5.44 12.48; Si36 2.72 2.71 12.22; Si41 4.15 6.73 13.71; Si48 1.43 4.00 13.70; Si49 3.23 4.92 14.90; Si52 4.93 3.21 14.94; Si56 0.55 2.18 14.90; I80 2.53 5.54 17.20; I81 -3.90 3.87 18.93; I82 -1.75 3.06 17.48", "saddle 1": "Si33 -0.04 5.42 12.45; Si36 2.75 2.79 12.30; Si41 4.23 6.73 13.79; Si48 1.31 3.99 13.75; Si49 3.77 5.04 15.40; Si52 5.06 3.06 14.98; Si56 0.46 2.13 14.91; I80 4.81 5.54 17.62; I81 0.69 6.79 18.74; I82 1.33 5.44 16.14", "saddle 2": "Si33 -0.08 5.44 12.40; Si36 2.76 2.79 12.30; Si41 4.27 6.72 13.81; Si48 1.18 3.92 13.65; Si49 4.00 5.08 15.53; Si52 5.12 3.05 15.02; Si56 0.41 2.09 14.91; I80 4.93 5.61 17.73; I81 1.84 3.34 18.79; I82 1.51 5.20 15.97", "saddle 3": "Si33 -0.10 5.42 12.38; Si36 2.78 2.80 12.38; Si41 4.27 6.67 13.86; Si48 1.11 3.88 13.70; Si49 3.97 5.00 15.65; Si52 5.22 3.06 15.06; Si56 0.41 2.05 14.99; I80 4.80 5.92 17.78; I81 2.86 2.70 17.43; I82 1.40 5.63 15.66", "the path's end": "Si33 -0.12 5.43 12.34; Si36 2.76 2.85 12.40; Si41 4.26 6.55 13.99; Si48 1.12 4.00 13.74; Si49 4.27 4.74 15.88; Si52 5.47 2.92 15.01; Si56 0.40 2.11 14.94; I80 5.44 5.70 17.87; I81 2.83 3.17 17.33; I82 1.19 5.85 15.52"}, "notes_on_the_results": {"doubts": ["Another proposed path, which might be lower, came to nothing in DFT. The etchant had already reacted where the path began."]}, "run_times": ["search for the step's paths with the learned potential PET-MAD and D3(BJ) (82 atoms): 1,281 s on 16 vCPUs (AMD EPYC).", "starts for a second search with the learned potential PET-MAD and D3(BJ) (82 atoms): 143 s on 8 vCPUs (AMD EPYC).", "searches for saddles and their ends with a learned potential, and not DFT (82 atoms): 198 s on one shared H100.", "single points on a second search's paths with the learned potential PET-MAD and D3(BJ) (82 atoms): 63 s on 4 vCPUs (AMD EPYC).", "search for the lowest product with the learned potential PET-MAD and D3(BJ) (82 atoms): 190 s on 16 vCPUs (AMD EPYC).", "first guesses at the step's saddles with the learned potential PET-MAD and D3(BJ) (82 atoms): 199 s on 16 vCPUs (AMD EPYC).", "relaxations with a learned potential, and not DFT (82 atoms): 21 s on one shared H100.", "single points of a molecule or a capped cluster in HSE06-D3(BJ), ωB97M-V, r²SCAN+rVV10, in a triple-zeta basis, in PySCF, 6 runs (25 to 27 atoms): 210 to 780 s each on 16 vCPUs (AMD EPYC, Intel Xeon).", "single points of a molecule or a capped cluster in HSE06-D3(BJ), ωB97M-V, r²SCAN+rVV10, in a triple-zeta basis, in PySCF (2 atoms): 21 s on 8 vCPUs (AMD EPYC)."]}